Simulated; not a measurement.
{"formula": "SrCaAgSi3", "space_group": "Fmmm", "property": "plasma frequency and Fermi velocity", "method": {"name": "r²SCAN", "program": "The DFT code and BoltzTraP2 26.3.1", "known_error": "In our tests on 28 metals, its plasma frequencies missed the measured ones by 13% in the median and were mostly too high, most of all in the magnets Fe and FeSn, at 1.7 and 2.6 times the measured."}, "notes": ["BoltzTraP2 interpolated the bands from 152 irreducible k-points. The sums over the Fermi surface are at 300 K, without spin–orbit coupling. The plasma frequency is Drude's, unscreened. All electrons are taken to have one mean free path λ, which isn't calculated. Correlations that make electrons heavier are left out."], "values": {"plasma_frequency_eV": 1.81, "rms_fermi_velocity_1e5_m_per_s": 5.04, "resistivity_times_mean_free_path_1e-16_ohm_m2": 76.9, "lowest_plasma_frequency_eV": 1.42, "highest_plasma_frequency_eV": 2.1, "resistivity_times_mean_free_path_along_best_axis_1e-16_ohm_m2": 59.0, "resistivity_times_mean_free_path_along_worst_axis_1e-16_ohm_m2": 130}, "structure": {"cell": {"a": 8.383, "b": 9.024, "c": 14.443}, "sites": [["Sr", "8h", 0, 0.2491, 0], ["Ca", "8f", 0.25, 0.25, 0.25], ["Ag", "8i", 0, 0, 0.332], ["Si", "8i", 0, 0, 0.1628], ["Si", "16n", 0.2435, 0, 0.082]], "relaxed_in": "r²SCAN", "starting_structure": "a calculated one from the Open Quantum Materials Database"}, "ground_state": {"method": "r²SCAN", "program": "dft", "energy_above_hull_meV_per_atom": 8, "magnetic_order": "none"}, "notes_on_the_results": {"notes": ["The plasma frequency is 2.10 eV along a, 1.84 along c and 1.42 along b, with a root mean square of 1.81. On their own k-mesh, these sums have 0.11 states per eV and atom at the Fermi level.", "The resistivity times λ is 59.0 × 10⁻¹⁶ Ω m² along a, 69.6 along c and 130 along b, with a harmonic mean of 76.9."]}, "run_times": {"this_property": ["r²SCAN single point with band energies, 3 runs (12 atoms, 189 k-points): from 12 s (bands at 62 k-points) to 28 s (bands at 320 k-points) on 16 vCPUs (AMD EPYC), summing to 53 s.", "BoltzTraP2, band interpolation and Boltzmann transport, 2 runs (12 atoms, 5 bands): 2 s (62 irreducible k-points) and 2 s (152 irreducible k-points) on 4 vCPUs (AMD EPYC).", "Together these used 14 vCPU-minutes."]}}